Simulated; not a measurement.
{"formula": "C8H8O4W", "space_group": "Aea2", "property": "spin–orbit splittings at the band edges", "method": {"name": "r²SCAN with spin–orbit coupling", "program": "dft", "known_error": "In our tests on 11 semiconductors with no atom heavier than tellurium, r²SCAN's split-off energies were typically 5% under the measured ones (in Carrier and Wei, arXiv:cond-mat/0403409), while its gaps are usually too narrow, and its spin splittings have had only one test against measurement (Sakano et al., arXiv:1205.3005)."}, "notes": ["The bands, and so the gap, were made self-consistent with spin–orbit coupling, with no atom moved.", "Coordinates of k are in the reciprocal axes of the conventional cell.", "The remaining notes are on the crystal's structure and ground state.", "In a crystal of molecules, the gap in r²SCAN+rVV10 was typically 35 to 45% narrower than by G₀W₀ in our tests."], "structure": {"cell": {"a": 12.229, "b": 6.192, "c": 12.34}, "sites": [["W", "4a", 0, 0, -0.0008], ["H", "8b", 0.0812, 0.0643, 0.4811], ["H", "8b", 0.1457, 0.227, 0.376], ["H", "8b", 0.1689, 0.2862, 0.6226], ["H", "8b", 0.2335, 0.4514, 0.5181], ["C", "8b", 0.0643, 0.1957, 0.1157], ["C", "8b", 0.0806, 0.1686, 0.8818], ["C", "8b", 0.117, 0.218, 0.4588], ["C", "8b", 0.1672, 0.3442, 0.5399], ["O", "8b", 0.1001, 0.3083, 0.1806], ["O", "8b", 0.1257, 0.2647, 0.816]], "relaxed_in": "r²SCAN+rVV10", "starting_structure": "a measured one from the Crystallography Open Database"}, "values": {"r²SCAN_gap_without_the_coupling_eV": 3.41, "r²SCAN_gap_with_the_coupling_eV": 3.32, "valence_top_at": "near k = (0.17, 0, 0)", "conduction_bottom_at": "Γ", "valence_spin_splitting_meV": 26, "valence_spin_splitting_coefficient_α_eV_Å": 0.16, "conduction_spin_splitting_meV": 0, "conduction_spin_splitting_coefficient_α_eV_Å": "under 0.05"}, "ground_state": {"method": "r²SCAN+rVV10", "program": "dft", "energy_above_hull_meV_per_atom": 374, "magnetic_order": "none"}, "notes_on_the_results": {"notes": ["Without the coupling, the valence edge at the zone-boundary point k = (0, 0, 1) has three levels within 128 meV. With it, the second pair of levels there lies 86 meV lower than the first, and the third 223 meV lower. The closest fit to one threefold level has a split-off energy of 158 meV. That doesn't count as a value, since without the coupling another level lies only 20 meV beyond them, and may be among those pairs.", "Without the coupling, the conduction edge isn't a threefold level that lies clear of the other bands, so it gets no split-off energy.", "Spins at the valence edge: the band's two branches lie 26 meV apart. The edge lies 0.086 Å⁻¹ from Γ, where time reversal makes them meet, and 5.5 meV higher than the band there. Near Γ they part by 2αk, with a linear coefficient α of 0.16 eV Å along [1 0 0] and next to nothing across it. The spins keep mostly to one axis, along [0 1 0]. Their component along it makes up 100% of their squared length, with each direction of k weighted by its splitting squared. Rashba's pattern makes up 51% of the spins' squared length, with the same weights.", "Spins at the conduction edge: the band's two branches lie within 1 meV of each other. Near Γ they have no splitting that is linear in k, or one with a coefficient under 0.05 eV Å.", "The remaining notes are on the crystal's structure and ground state.", "Its volume ends 6% smaller than in the measured structure from which it began. The calculation leaves out thermal and zero-point expansion."]}, "run_times": {"this_property": ["r²SCAN single point (42 atoms, 24 k-points): 32 s on 4 vCPUs (Intel Xeon).", "r²SCAN single point (42 atoms, 108 k-points): 11 s on 16 vCPUs (AMD EPYC).", "r²SCAN single point with band energies, 2 runs (42 atoms, 24 k-points): 7 s (bands at 14 k-points) and 20 s (bands at 50 k-points) on 16 vCPUs.", "r²SCAN+SOC single point with band energies (42 atoms, 24 k-points, with a search for the band edges over many further k-points): 3.2 min on 16 vCPUs (Intel Xeon).", "Together these used 63 vCPU-minutes."]}}